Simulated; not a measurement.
{"formula": "CaCl2", "space_group": "Pnnm", "property": "large polarons", "method": {"name": "r²SCAN+rVV10, by Fröhlich's model and Feynman's solution of it, from the band masses, the Born charges and the vibrations at Γ, with the response to a field in r²SCAN", "program": "dft", "known_error": "In our tests on six simple semiconductors and halides, the electrons' coupling lay within 20% of the value that follows from measurements in five (listed by Devreese, arXiv:cond-mat/0004497) and was half of it in CuCl (whose measured phonon we took from memory), and holes, edges of d or f bands and compounds of Pb, Bi or Po weren't tested."}, "notes": ["Masses are in electron masses, at the polar phonons' energy from each band edge, and α is the Fröhlich coupling. The model leaves out short-range forces, which can trap a carrier whatever its α.", "The remaining notes are on the crystal's structure and ground state.", "A real form can lie above another if it is made at high pressure or temperature. DFT can also misrank two forms, as r²SCAN puts rutile above anatase, and hcp Co above bcc.", "The gap of a halide in r²SCAN+rVV10 is typically 25 to 35% too narrow, by our tests."], "caution": "The crystal's structure or ground state is in some doubt; see the notes after the results.", "structure": {"cell": {"a": 6.16, "b": 6.463, "c": 4.124}, "sites": [["Ca", "2a", 0, 0, 0], ["Cl", "4g", 0.2628, 0.3402, 0]], "relaxed_in": "r²SCAN+rVV10", "starting_structure": "a measured one from the Crystallography Open Database"}, "values": {"electron_frohlich_coupling": 4.41, "electron_polaron_binding_meV": 148, "electron_polaron_mass_m_e": 2.8, "hole_frohlich_coupling": null, "hole_polaron_binding_meV": null, "hole_polaron_mass_m_e": null, "mean_longitudinal_polar_phonon_meV": 32}, "ground_state": {"method": "r²SCAN+rVV10", "program": "dft", "energy_above_hull_meV_per_atom": 10, "magnetic_order": "none"}, "notes_on_the_results": {"notes": ["ε∞ is 2.71 and ε₀ is 6.47, and 1/ε∞ − 1/ε₀, as a mean over directions, is 0.214. The longitudinal polar modes that screen most lie between 13 and 40 meV. One mean stands for them only roughly.", "Electrons, at Γ: the conductivity mass is 0.91, and α uses ⟨√m⟩² = 0.92. Summed over the polar modes, α is 4.41, and with a mean phonon of 32 meV the length √(ħ/2mω) is 11.5 Å. The polaron is bound by 148 meV, and its mass is 2.8.", "Holes, at Γ: the conductivity mass is 3.6, and α uses ⟨√m⟩² = 3.0, over 3 bands. Summed over the polar modes, α is 7.94, and with a mean phonon of 32 meV the length √(ħ/2mω) is 6.3 Å. The polaron is bound by 304 meV, and its mass is 310. With the band's anisotropy, the coupling adds to the polaron's mass, to first order, as α = 11.05 would in a round band. The bands' mixing, which is left out, would make the polaron heavier. By direction and band, the masses run from about 0.54 to 23 or more, so one mass stands for them only roughly. The polaron's binding and mass are unsure, since so strongly coupled a carrier may well trap itself and hop, which a large polaron's model doesn't describe. The conductivity mass and the polaron's mass are unsure, since they depend on how the band is interpolated and averaged between the calculated directions. None of these numbers for the holes counts as a value, since in some directions their band turns back short of the energy at which its mass is fitted, so that the fitted masses jump from one direction to the next, and since in r²SCAN+rVV10 another valley, or a flat stretch of the band, lies within 0.05 eV of their edge, and the model leaves that out.", "Each band within 0.12 eV of an edge is calculated out to 0.4 Å⁻¹ from it, and interpolated smoothly between the calculated directions. The conductivity mass is from the carriers' mean squared speed in those bands, by Boltzmann's weights. Their kT is set to two fifths of the phonons' energy, so that a parabolic band's current would be carried at that energy.", "For the coupling and the range of masses, a band is taken as a parabola in each direction, which understates α and the polaron's mass where it flattens further out. Where it doesn't reach the phonons' energy, the parabola is fitted where it comes nearest to that, and is rough. In the coupling, a split-off band counts by its Boltzmann factor at 300 K, or is left out if it's over 0.04 eV away and flat in some direction. A polaron's mass is the conductivity mass times the factor that Feynman's whole solution gives for the ellipsoid that best fits its band.", "The remaining notes are on the crystal's structure and ground state.", "The crystal lies 10 meV per atom above another structure of this formula, one built by analogy in space group Pbca."]}, "run_times": {"this_property": ["r²SCAN+rVV10 finite-difference Γ-point phonons with their ground state (6 atoms, 54 k-points): 14 s on 16 vCPUs (AMD EPYC).", "r²SCAN DFPT permittivity and Born charges with their ground state (6 atoms, 54 k-points, further k-points of its own for the field's response): 19 s on 4 vCPUs (AMD EPYC).", "r²SCAN+rVV10 single point with band energies, 2 runs (6 atoms, 54 k-points): 7 s (bands at 4 k-points) and 10 s (bands at 56 k-points) on 4 vCPUs (Intel Xeon).", "Together these used 6.1 vCPU-minutes."]}}